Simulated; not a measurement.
{"formula": "Mn3(BO3)2", "space_group": "Pnnm", "property": "magnetic ground state among collinear orders", "method": {"name": "r²SCAN+U (U = 1.7 eV on Mn)", "program": "dft", "known_error": "On oxides and halides with a U in our tests, it told rightly whether a magnet has a net moment or is an antiferromagnet in 158 of 184, missed measured ordered moments by 0.3 μB on average, and gave an order to 10 of 11 that really have none."}, "notes": ["The moments are spins alone, and a site's is that within a sphere whose radius is about 0.4 of its atom's shortest bond.", "A label such as Mn1 counts that element's sites, in the structure's order.", "In our tests on oxides of divalent Mn or Ni, the gap in r²SCAN with a U was mostly too narrow, by up to 1.8 eV."], "caution": "Some of these results are doubtful; see the notes after them.", "values": {"magnetic_order": "antiferromagnetic", "kind_of_order_is_decided_in_this_method": false, "net_moment_μB_per_formula_unit": 0.0, "site_moments_μB": {"Mn1": [4.24, -4.24], "Mn2": [4.25, -4.25]}, "list_of_orders": [{"order": "the ground state's order (spins opposed in half of the Mn1–Mn2 pairs at 3.29 Å, half at 3.58 Å and 4/5 of the Mn1–Mn1 pairs at 5.70 Å)", "energy_meV_per_magnetic_atom": -20}, {"order": "spins opposed in half of the Mn1–Mn2 pairs at 3.29 Å, all at 3.58 Å and 3/5 of the Mn1–Mn1 pairs at 5.70 Å", "energy_meV_per_magnetic_atom": -20}, {"order": "spins opposed in half of the Mn1–Mn2 pairs at 3.29 Å, half at 3.58 Å and none of the Mn1–Mn1 pairs at 5.70 Å", "energy_meV_per_magnetic_atom": -19.9}, {"order": "spins opposed in all of the Mn1–Mn2 pairs at 3.29 Å, half at 3.58 Å and 2/5 of the Mn1–Mn1 pairs at 5.70 Å", "energy_meV_per_magnetic_atom": -14.1}, {"order": "parallel spins", "energy_meV_per_magnetic_atom": 0}]}, "structure": {"cell": {"a": 4.653, "b": 5.694, "c": 8.73}, "sites": [["Mn", "2a", 0, 0, 0], ["Mn", "4f", 0, 0.5, 0.1885], ["B", "4g", 0.4614, 0.2575, 0], ["O", "4g", 0.253, 0.6817, 0], ["O", "8h", 0.1886, 0.7129, 0.3653]], "relaxed_in": "r²SCAN+U (U = 1.7 eV on Mn)", "starting_structure": "a measured one from the Crystallography Open Database"}, "measured": ["The measured magnetic order is antiferromagnetic, on a powder (quoted by Pisarev et al., arXiv:1509.00344, 2015).", "A real order can be non-collinear, or repeat over a longer distance than any of the few arrangements that are calculated."], "ground_state": {"method": "r²SCAN+U", "program": "dft", "energy_above_hull_meV_per_atom": 0}, "notes_on_the_results": {"notes": ["By their coarse meshes of k-points, the list's energies can be several meV off.", "The magnetic order is undecided, since the lowest states are too close to rank with confidence. One of them has a net moment of 5.0 μB per formula unit, and the values are for another. Spins are opposed in half of the Mn1–Mn2 pairs at 3.29 Å and in all of the Mn2–Mn2 pairs at 3.29 Å.", "This is the lowest state found from 24 collinear starts. The list's distances and energies, per Mn, are from rougher runs with fewer k-points, on the structure relaxed from parallel spins. With the full k-points, and relaxed only where that promised a gain, this state lies 20 meV per Mn below parallel spins. The gap depends on the order: in r²SCAN+U and on the same k-points, another state, with a net moment of 5.0 μB per formula unit, has a gap that is 0.17 eV narrower. The list leaves out further states, from −18.6 up.", "By our own fit to the orders' energies, the couplings compete. So a non-collinear order, which this search leaves out, may be lower."]}}